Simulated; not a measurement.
{"formula": "CoRh2Ir9", "space_group": "P4/mmm", "property": "Bader charges", "method": {"name": "r²SCAN, with Bader's analysis of the density", "program": "our DFT code", "known_error": "In our tests on over 100 crystals, our DFT code's and VASP's mean charges of an element differed by 0.01 e in the median, and by about 0.3 e at most, in perchlorates, where our DFT code's match a calculation with all the electrons."}, "notes": ["Sites are numbered by element in the order of the structure's list, and are given only where an element's atoms differ by 0.05 e or more.", "A Bader charge is not an oxidation state: in a salt it's usually smaller, and in an alloy it also counts how the atoms share the space.", "Our own script averages the atoms' charges, and gives any maximum of the density on a bond between two like atoms of a non-metal or metalloid to those atoms.", "Electrons between the atoms, as in an electride, count as an atom's unless the density has a maximum there.", "The values leave out spin–orbit coupling.", "The remaining notes are on the crystal's structure and ground state.", "r²SCAN puts the magnetic metals Cr, Fe and Co too low in energy beside many of their compounds, so one that has been made can seem unstable, most of all where that element is among its competing phases.", "r²SCAN can give a metal moments that are too large, or that the real one lacks, and can choose the wrong order."], "structure": {"cell": {"a": 3.82, "c": 11.432}, "sites": [["Co", "1a", 0, 0, 0], ["Rh", "2g", 0, 0, 0.3317], ["Ir", "1c", 0.5, 0.5, 0], ["Ir", "2e", 0, 0.5, 0.5], ["Ir", "2h", 0.5, 0.5, 0.3327], ["Ir", "4i", 0, 0.5, 0.164]], "relaxed_in": "r²SCAN", "starting_structure": "a calculated one from the Alexandria database"}, "values": {"mean_charges_e": {"Co": 0.62, "Rh": 0.17, "Ir": -0.11}, "charges_of_unlike_sites_e": {"Ir1": -0.19, "Ir2": -0.05, "Ir3": -0.07, "Ir4": -0.13}, "mean_basin_volumes_Å3": {"Co": 9.3, "Rh": 12.6, "Ir": 14.7}}, "ground_state": {"method": "r²SCAN", "program": "our DFT code", "energy_above_hull_meV_per_atom": 25, "magnetic_order": "antiferromagnetic"}, "run_times": {"this_property": ["Our DFT code, r²SCAN single point with Bader charges (24 atoms, 320 k-points, spin-polarised): 95 s on 16 vCPUs (AMD EPYC)."]}}